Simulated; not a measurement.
{"material": "amorphous ScYO₃ on GaAs", "family": "amorphous insulators on silicon, germanium and other cubic channels", "design": {"channel": "GaAs", "host": "Y", "guest": "Sc", "share": 0.5, "nitrogen": 0}, "what": "one periodic stack of amorphous ScYO₃ and GaAs(001), with two interfaces", "formula": "Ga48Sc26Y26As40O90", "method": "A stack is periodic, with two abrupt interfaces on GaAs(001), and has no native oxide, interlayer, hydrogen or fixed charge. Both of the channel's faces end in Ga. The insulator has just enough extra anions to take the electrons of the faces' cut bonds. The insulator was melted and quenched between the faces by the learned potential PET-MAD, with every mass set to 25 u, under restraints that keep the channel whole, its back bonds free of anions, the anions apart and the film unpolarised. Then r²SCAN relaxed it for up to about eight steps at one k-point, with the channel's inner planes held, and lined up the two sides by the potentials at their atoms. The insulator's edges are medians over 6 cells of the glass alone, which PET-MAD quenched and r²SCAN relaxed. They are from PBE0 with 1/ε∞ of exact exchange, in one snapshot of PET-MAD's zero-point and 300 K vibrations. The channel's edges are HSE06's at r²SCAN's lattice, with the valence edge raised as spin–orbit coupling raises r²SCAN's. The code is our DFT code, but for the channel's lattice and spin–orbit shift and the glass's ε∞, which are VASP's.", "check_against_measurements": {"summary": "This method failed its check, against internal photoemission from one group on 12 channels and photoemission from seven groups on silicon. Between channels, a change in the insulator's conduction edge over the channel's valence edge was 0.68 eV off (root mean square), where 0.5 was allowed and predicting no change gives 0.70. A change of insulator was 0.69 eV off for electrons, against 0.64, and 0.87 for holes, against 0.92. Without silica, both were about twice as far off as predicting no change. Against internal photoemission, the conduction edges of insulators other than silica lay 0.5 eV too low on silicon, on average, and 0.5 eV too high on germanium. Barriers for holes were 0.7 eV too high on average, and Al₂O₃'s and HfO₂'s on silicon 0.9 to 2.3 eV too high. Nine of the alloy channels weren't compared, SiGe among them. The channel's gap, which the barrier for electrons subtracts, is unchecked, as are the density, the permittivity and the bonds.", "properties": {}}, "caveats": ["The potential feels no long-range field, and it sets where the ions near the interface end up, and so the interface's dipole. Melting eight pairs again in r²SCAN moved their mean barriers by up to 0.7 eV, and the standard errors leave that out.", "A stack has a gap if r²SCAN gives it over 0.3 eV at its one k-point. The others are averaged in, and the mean is unsound if they are the majority.", "By our own rule, a cell is partly crystallised if its cations' strongest Bragg peak is over half a perfect crystal's. Glassy ones have 0.15 to 0.4 of it, and some lie between.", "The hybrid's gaps of these glasses can miss those of real films by about 2 eV either way. Silica's is 9.9 eV against a measured 8.9 (Afanas'ev and Stesmans, 2000)."], "this_stack": {"electron_barrier_ev": 1.886, "hole_barrier_ev": 2.76, "r2scan_gap_at_one_k_point_ev": 1.703}, "mean_of_all_stacks": {"electron_barrier_ev": 1.912, "hole_barrier_ev": 2.736, "percent_with_a_gap": 100.0}, "partly_crystallised": false, "strongest_bragg_peak_of_the_cations": 0.33, "mean_atom_of_the_channel_faces": {"bonds_to_insulator_anions": 2.0, "bonds_to_insulator_cations": 0.125, "bonds_along_the_face": 0.0, "share_with_under_four_bonds": 0.0}, "largest_force_left_ev_angstrom": 0.18, "quench_ps": 13.8, "structure_from_learned_potential": {"lattice_angstrom": [[11.336, 0.0, 0.0], [0.0, 11.336, 0.0], [0.0, 0.0, 31.102]], "sites_fractional": [["Ga", 0.0207, 0.0034, 0.4522], ["Ga", 0.2158, 0.2152, 0.457], ["Ga", 0.0325, 0.508, 0.4641], ["Ga", 0.2379, 0.7448, 0.442], ["Ga", 0.5128, 0.0078, 0.4503], ["Ga", 0.723, 0.2343, 0.4583], ["Ga", 0.4914, 0.55, 0.4593], ["Ga", 0.8123, 0.7937, 0.4551], ["As", 0.1223, 0.3669, 0.4133], ["As", 0.3734, 0.1281, 0.4104], ["As", 0.1263, 0.8824, 0.402], ["As", 0.3817, 0.635, 0.4018], ["As", 0.6194, 0.3907, 0.4175], ["As", 0.8768, 0.1319, 0.4139], ["As", 0.6405, 0.8734, 0.4114], ["As", 0.885, 0.6203, 0.416], ["Ga", 0.9969, 0.2504, 0.3652], ["Ga", 0.2572, 0.0063, 0.362], ["Ga", 0.9983, 0.7451, 0.3641], ["Ga", 0.2508, 0.4961, 0.3649], ["Ga", 0.5025, 0.2591, 0.3669], ["Ga", 0.7552, 0.0054, 0.3654], ["Ga", 0.5123, 0.7585, 0.3623], ["Ga", 0.7505, 0.5015, 0.3681], ["As", 0.125, 0.125, 0.3189], ["As", 0.375, 0.375, 0.3189], ["As", 0.125, 0.625, 0.3189], ["As", 0.375, 0.875, 0.3189], ["As", 0.625, 0.125, 0.3189], ["As", 0.875, 0.375, 0.3189], ["As", 0.625, 0.625, 0.3189], ["As", 0.875, 0.875, 0.3189], ["Ga", 0.0, 0.0, 0.2734], ["Ga", 0.25, 0.25, 0.2734], ["Ga", 0.0, 0.5, 0.2734], ["Ga", 0.25, 0.75, 0.2734], ["Ga", 0.5, 0.0, 0.2734], ["Ga", 0.75, 0.25, 0.2734], ["Ga", 0.5, 0.5, 0.2734], ["Ga", 0.75, 0.75, 0.2734], ["As", 0.125, 0.375, 0.2278], ["As", 0.375, 0.125, 0.2278], ["As", 0.125, 0.875, 0.2278], ["As", 0.375, 0.625, 0.2278], ["As", 0.625, 0.375, 0.2278], ["As", 0.875, 0.125, 0.2278], ["As", 0.625, 0.875, 0.2278], ["As", 0.875, 0.625, 0.2278], ["Ga", 0.0, 0.25, 0.1822], ["Ga", 0.25, 0.0, 0.1822], ["Ga", 0.0, 0.75, 0.1822], ["Ga", 0.25, 0.5, 0.1822], ["Ga", 0.5, 0.25, 0.1822], ["Ga", 0.75, 0.0, 0.1822], ["Ga", 0.5, 0.75, 0.1822], ["Ga", 0.75, 0.5, 0.1822], ["As", 0.125, 0.125, 0.1367], ["As", 0.375, 0.375, 0.1367], ["As", 0.125, 0.625, 0.1367], ["As", 0.375, 0.875, 0.1367], ["As", 0.625, 0.125, 0.1367], ["As", 0.875, 0.375, 0.1367], ["As", 0.625, 0.625, 0.1367], ["As", 0.875, 0.875, 0.1367], ["Ga", 0.9984, 0.0017, 0.0904], ["Ga", 0.2437, 0.2563, 0.0908], ["Ga", 0.9966, 0.5028, 0.0891], ["Ga", 0.2489, 0.753, 0.0898], ["Ga", 0.5001, 0.9943, 0.09], ["Ga", 0.7543, 0.2502, 0.0923], ["Ga", 0.4999, 0.4997, 0.0917], ["Ga", 0.7426, 0.7587, 0.0902], ["As", 0.117, 0.3759, 0.0411], ["As", 0.3707, 0.1252, 0.0498], ["As", 0.1293, 0.8862, 0.0432], ["As", 0.3741, 0.6204, 0.045], ["As", 0.6363, 0.3832, 0.0471], ["As", 0.8679, 0.1232, 0.0455], ["As", 0.6197, 0.8732, 0.0378], ["As", 0.8695, 0.6403, 0.0446], ["Ga", 0.9973, 0.235, 0.9979], ["Ga", 0.239, 0.0314, 0.9979], ["Ga", 0.0064, 0.7567, 0.9999], ["Ga", 0.2239, 0.5247, 0.9992], ["Ga", 0.5179, 0.2353, 0.0124], ["Ga", 0.726, 0.0285, 0.9954], ["Ga", 0.4968, 0.7311, 0.994], ["Ga", 0.7323, 0.531, 0.9998], ["O", 0.893, 0.3132, 0.8665], ["Y", 0.364, 0.1707, 0.8043], ["Y", 0.2425, 0.5809, 0.522], ["O", 0.3105, 0.4356, 0.5755], ["O", 0.5964, 0.6944, 0.5943], ["Y", 0.5058, 0.1588, 0.9163], ["Sc", 0.8522, 0.4034, 0.8123], ["Sc", 0.6106, 0.8938, 0.8494], ["O", 0.9198, 0.6092, 0.6577], ["O", 0.3252, 0.6899, 0.574], ["O", 0.0641, 0.9476, 0.7004], ["O", 0.0332, 0.9424, 0.6043], ["O", 0.8106, 0.535, 0.8641], ["Y", 0.9773, 0.5794, 0.584], ["O", 0.2855, 0.5777, 0.8209], ["Y", 0.4582, 0.4689, 0.9387], ["O", 0.1141, 0.4002, 0.8186], ["Sc", 0.9813, 0.9074, 0.7603], ["Y", 0.2275, 0.4329, 0.8761], ["O", 0.5231, 0.5453, 0.7538], ["O", 0.8174, 0.0114, 0.7488], ["O", 0.5636, 0.5076, 0.6615], ["Sc", 0.423, 0.8128, 0.5353], ["O", 0.3999, 0.7601, 0.9483], ["Y", 0.736, 0.1001, 0.6934], ["Sc", 0.6823, 0.6441, 0.5404], ["O", 0.9468, 0.8093, 0.8288], ["O", 0.1382, 0.813, 0.7745], ["O", 0.6682, 0.7328, 0.7994], ["Sc", 0.8197, 0.1822, 0.9093], ["O", 0.6795, 0.3557, 0.8], ["O", 0.3077, 0.9946, 0.669], ["Sc", 0.5602, 0.3487, 0.8513], ["O", 0.4546, 0.1576, 0.7416], ["O", 0.6523, 0.2717, 0.7095], ["Y", 0.8928, 0.9121, 0.8938], ["O", 0.5547, 0.5358, 0.876], ["O", 0.355, 0.6351, 0.664], ["O", 0.2178, 0.1335, 0.5896], ["Y", 0.6003, 0.3197, 0.6431], ["O", 0.9126, 0.2912, 0.9513], ["Sc", 0.1888, 0.8018, 0.5915], ["Y", 0.9682, 0.5776, 0.7244], ["Y", 0.0504, 0.2132, 0.8342], ["O", 0.2753, 0.5232, 0.9406], ["O", 0.807, 0.0253, 0.9446], ["O", 0.3084, 0.9265, 0.5715], ["O", 0.1289, 0.2882, 0.8988], ["O", 0.1174, 0.6408, 0.9851], ["O", 0.0687, 0.7257, 0.5548], ["O", 0.7386, 0.7722, 0.8827], ["Sc", 0.1437, 0.6978, 0.9238], ["O", 0.5741, 0.4165, 0.5775], ["O", 0.8422, 0.7476, 0.5973], ["O", 0.2308, 0.0975, 0.8533], ["O", 0.6588, 0.7266, 0.6827], ["O", 0.9949, 0.0806, 0.8886], ["O", 0.5521, 0.9549, 0.5951], ["O", 0.4269, 0.7916, 0.7315], ["Sc", 0.4651, 0.9758, 0.7403], ["O", 0.6183, 0.1143, 0.4731], ["Y", 0.4468, 0.5627, 0.6055], ["O", 0.8915, 0.773, 0.7286], ["O", 0.7087, 0.1887, 0.6016], ["Sc", 0.1917, 0.9484, 0.818], ["O", 0.6024, 0.1262, 0.9798], ["O", 0.1428, 0.0783, 0.4822], ["O", 0.8986, 0.2439, 0.7861], ["O", 0.8016, 0.5234, 0.5615], ["Y", 0.7044, 0.8384, 0.7412], ["O", 0.8001, 0.9539, 0.6485], ["O", 0.7802, 0.7575, 0.5113], ["O", 0.1341, 0.1963, 0.6708], ["O", 0.0003, 0.7994, 0.9415], ["O", 0.8102, 0.9929, 0.5524], ["Y", 0.147, 0.3153, 0.5722], ["Y", 0.7156, 0.1301, 0.8023], ["Y", 0.8881, 0.092, 0.6038], ["Y", 0.2449, 0.4345, 0.7674], ["O", 0.7396, 0.2651, 0.5158], ["O", 0.1465, 0.6207, 0.4617], ["Sc", 0.4998, 0.6437, 0.7025], ["Y", 0.025, 0.1889, 0.7319], ["O", 0.0574, 0.0462, 0.7901], ["Y", 0.436, 0.3353, 0.5364], ["O", 0.1993, 0.8059, 0.8715], ["O", 0.3034, 0.7617, 0.4952], ["O", 0.7607, 0.0313, 0.8566], ["O", 0.5432, 0.6529, 0.5021], ["Sc", 0.6499, 0.8638, 0.6358], ["O", 0.4061, 0.3448, 0.8859], ["O", 0.4519, 0.9609, 0.5024], ["O", 0.2932, 0.0154, 0.941], ["O", 0.5981, 0.9673, 0.7857], ["O", 0.5992, 0.6066, 0.969], ["O", 0.7906, 0.4014, 0.6361], ["O", 0.0655, 0.473, 0.5243], ["Sc", 0.6976, 0.6114, 0.9067], ["O", 0.8077, 0.5207, 0.9475], ["O", 0.3216, 0.9848, 0.7794], ["O", 0.1403, 0.7462, 0.6504], ["Sc", 0.9527, 0.3453, 0.653], ["Y", 0.9473, 0.8174, 0.657], ["O", 0.1155, 0.1319, 0.9794], ["Sc", 0.2111, 0.5338, 0.6689], ["O", 0.5359, 0.1749, 0.8378], ["Sc", 0.7793, 0.3449, 0.5695], ["O", 0.5977, 0.9575, 0.6924], ["O", 0.9348, 0.8885, 0.4795], ["Sc", 0.1474, 0.0391, 0.646], ["O", 0.4432, 0.3006, 0.9667], ["Sc", 0.2887, 0.0727, 0.5322], ["Sc", 0.557, 0.3692, 0.752], ["O", 0.446, 0.1467, 0.5553], ["Sc", 0.9298, 0.4403, 0.9099], ["O", 0.2075, 0.2389, 0.7603], ["Sc", 0.8198, 0.6872, 0.8266], ["O", 0.9956, 0.3884, 0.7133], ["Y", 0.6356, 0.0794, 0.5443], ["O", 0.2613, 0.2528, 0.5129], ["O", 0.3812, 0.4696, 0.4904], ["O", 0.3021, 0.4087, 0.6981], ["Y", 0.477, 0.6347, 0.8168], ["O", 0.4611, 0.7975, 0.8502], ["O", 0.0929, 0.4537, 0.6235], ["Y", 0.3162, 0.2174, 0.6958], ["O", 0.9019, 0.1779, 0.6718], ["Y", 0.1099, 0.6684, 0.8218], ["Y", 0.2368, 0.8079, 0.7114], ["Sc", 0.3767, 0.8737, 0.9026], ["O", 0.9219, 0.5677, 0.7919], ["O", 0.0711, 0.5713, 0.8885], ["Sc", 0.9062, 0.8475, 0.5465], ["O", 0.6611, 0.2703, 0.9006], ["O", 0.1599, 0.5976, 0.7282], ["O", 0.9523, 0.2753, 0.586], ["O", 0.5203, 0.974, 0.8977], ["Y", 0.7336, 0.5886, 0.6371], ["Sc", 0.1533, 0.1215, 0.915], ["O", 0.4471, 0.204, 0.6439], ["O", 0.4218, 0.3638, 0.7954], ["Sc", 0.4109, 0.0544, 0.6138]]}, "structure_after_r2scan": {"lattice_angstrom": [[11.336, 0.0, 0.0], [0.0, 11.336, 0.0], [0.0, 0.0, 31.102]], "sites_fractional": [["Ga", 0.0073, 0.0032, 0.4492], ["Ga", 0.2066, 0.2157, 0.4561], ["Ga", 0.0231, 0.5082, 0.4633], ["Ga", 0.2331, 0.7402, 0.4415], ["Ga", 0.5198, 0.0006, 0.4517], ["Ga", 0.713, 0.2373, 0.4596], ["Ga", 0.4841, 0.5532, 0.4657], ["Ga", 0.8088, 0.7888, 0.4548], ["As", 0.1178, 0.3676, 0.4125], ["As", 0.3707, 0.1209, 0.4137], ["As", 0.1225, 0.8807, 0.4023], ["As", 0.3818, 0.6317, 0.4037], ["As", 0.6127, 0.3929, 0.4184], ["As", 0.8674, 0.1348, 0.4133], ["As", 0.6428, 0.8714, 0.41], ["As", 0.8812, 0.6189, 0.4144], ["Ga", 0.9944, 0.2485, 0.3649], ["Ga", 0.2553, 0.0044, 0.3627], ["Ga", 0.997, 0.7436, 0.3638], ["Ga", 0.2503, 0.4953, 0.3656], ["Ga", 0.4991, 0.2559, 0.3687], ["Ga", 0.7542, 0.0051, 0.3644], ["Ga", 0.5099, 0.7562, 0.3628], ["Ga", 0.7465, 0.4987, 0.368], ["As", 0.125, 0.125, 0.3189], ["As", 0.375, 0.375, 0.3189], ["As", 0.125, 0.625, 0.3189], ["As", 0.375, 0.875, 0.3189], ["As", 0.625, 0.125, 0.3189], ["As", 0.875, 0.375, 0.3189], ["As", 0.625, 0.625, 0.3189], ["As", 0.875, 0.875, 0.3189], ["Ga", 0.0, 0.0, 0.2734], ["Ga", 0.25, 0.25, 0.2734], ["Ga", 0.0, 0.5, 0.2734], ["Ga", 0.25, 0.75, 0.2734], ["Ga", 0.5, 0.0, 0.2734], ["Ga", 0.75, 0.25, 0.2734], ["Ga", 0.5, 0.5, 0.2734], ["Ga", 0.75, 0.75, 0.2734], ["As", 0.125, 0.375, 0.2278], ["As", 0.375, 0.125, 0.2278], ["As", 0.125, 0.875, 0.2278], ["As", 0.375, 0.625, 0.2278], ["As", 0.625, 0.375, 0.2278], ["As", 0.875, 0.125, 0.2278], ["As", 0.625, 0.875, 0.2278], ["As", 0.875, 0.625, 0.2278], ["Ga", 0.0, 0.25, 0.1822], ["Ga", 0.25, 0.0, 0.1822], ["Ga", 0.0, 0.75, 0.1822], ["Ga", 0.25, 0.5, 0.1822], ["Ga", 0.5, 0.25, 0.1822], ["Ga", 0.75, 0.0, 0.1822], ["Ga", 0.5, 0.75, 0.1822], ["Ga", 0.75, 0.5, 0.1822], ["As", 0.125, 0.125, 0.1367], ["As", 0.375, 0.375, 0.1367], ["As", 0.125, 0.625, 0.1367], ["As", 0.375, 0.875, 0.1367], ["As", 0.625, 0.125, 0.1367], ["As", 0.875, 0.375, 0.1367], ["As", 0.625, 0.625, 0.1367], ["As", 0.875, 0.875, 0.1367], ["Ga", 0.0018, 0.9977, 0.0909], ["Ga", 0.2434, 0.2555, 0.0913], ["Ga", 0.997, 0.5025, 0.0892], ["Ga", 0.2503, 0.7515, 0.09], ["Ga", 0.5014, 0.9916, 0.0903], ["Ga", 0.7559, 0.2477, 0.093], ["Ga", 0.5008, 0.4991, 0.092], ["Ga", 0.7428, 0.7568, 0.0898], ["As", 0.114, 0.3705, 0.0418], ["As", 0.3707, 0.1231, 0.0513], ["As", 0.1348, 0.8849, 0.0432], ["As", 0.3723, 0.6155, 0.0454], ["As", 0.6375, 0.3815, 0.0485], ["As", 0.8638, 0.1131, 0.0476], ["As", 0.6124, 0.8647, 0.0376], ["As", 0.8719, 0.6395, 0.0445], ["Ga", 0.9926, 0.2238, 0.0016], ["Ga", 0.2438, 0.0329, 0.9973], ["Ga", 0.0158, 0.7501, 0.0006], ["Ga", 0.2262, 0.5151, 0.9999], ["Ga", 0.5196, 0.233, 0.0152], ["Ga", 0.7218, 0.0176, 0.9974], ["Ga", 0.484, 0.7255, 0.9914], ["Ga", 0.7318, 0.5274, 0.0016], ["O", 0.8805, 0.2959, 0.8693], ["Y", 0.3634, 0.1653, 0.8083], ["Y", 0.2255, 0.586, 0.524], ["O", 0.2842, 0.4353, 0.5789], ["O", 0.583, 0.6858, 0.6019], ["Y", 0.4869, 0.1476, 0.9235], ["Sc", 0.859, 0.4044, 0.8162], ["Sc", 0.6254, 0.8812, 0.8552], ["O", 0.8879, 0.5972, 0.6597], ["O", 0.3171, 0.69, 0.576], ["O", 0.0522, 0.921, 0.6987], ["O", 0.0046, 0.9328, 0.6047], ["O", 0.8275, 0.5268, 0.8682], ["Y", 0.9625, 0.5846, 0.5866], ["O", 0.2924, 0.5614, 0.8218], ["Y", 0.4649, 0.4598, 0.9392], ["O", 0.098, 0.4038, 0.8225], ["Sc", 0.9847, 0.8962, 0.7613], ["Y", 0.2249, 0.4335, 0.8772], ["O", 0.5178, 0.5445, 0.7576], ["O", 0.8159, 0.0028, 0.7487], ["O", 0.5345, 0.4885, 0.6668], ["Sc", 0.4177, 0.8063, 0.5357], ["O", 0.3761, 0.7646, 0.9484], ["Y", 0.7203, 0.0835, 0.695], ["Sc", 0.6841, 0.6546, 0.5478], ["O", 0.9553, 0.8036, 0.8302], ["O", 0.1471, 0.8175, 0.7756], ["O", 0.6752, 0.7168, 0.8036], ["Sc", 0.8151, 0.1581, 0.911], ["O", 0.6831, 0.3882, 0.8037], ["O", 0.2583, 0.9228, 0.6469], ["Sc", 0.5839, 0.3339, 0.8569], ["O", 0.3902, 0.0888, 0.7443], ["O", 0.6208, 0.2466, 0.7132], ["Y", 0.9063, 0.8994, 0.8972], ["O", 0.5686, 0.5178, 0.8799], ["O", 0.3326, 0.6318, 0.6655], ["O", 0.165, 0.1314, 0.5886], ["Y", 0.5674, 0.2975, 0.6456], ["O", 0.9025, 0.2689, 0.9547], ["Sc", 0.1844, 0.8013, 0.5951], ["Y", 0.9515, 0.5686, 0.7252], ["Y", 0.0473, 0.2099, 0.8335], ["O", 0.2843, 0.5143, 0.9421], ["O", 0.8055, 0.0053, 0.9475], ["O", 0.2872, 0.9246, 0.5608], ["O", 0.105, 0.3067, 0.9056], ["O", 0.1228, 0.6326, 0.9859], ["O", 0.067, 0.7237, 0.5549], ["O", 0.7531, 0.7625, 0.8869], ["Sc", 0.1702, 0.7009, 0.9269], ["O", 0.5472, 0.3974, 0.5824], ["O", 0.8346, 0.7391, 0.5937], ["O", 0.2159, 0.1183, 0.8555], ["O", 0.6389, 0.7104, 0.6885], ["O", 0.9958, 0.0761, 0.8917], ["O", 0.5242, 0.939, 0.5987], ["O", 0.3995, 0.7785, 0.7348], ["Sc", 0.4542, 0.9375, 0.7584], ["O", 0.6052, 0.1229, 0.4749], ["Y", 0.4286, 0.5557, 0.6076], ["O", 0.8855, 0.7625, 0.7302], ["O", 0.6809, 0.1741, 0.6031], ["Sc", 0.1857, 0.9456, 0.8243], ["O", 0.5983, 0.1181, 0.9828], ["O", 0.1241, 0.0824, 0.4801], ["O", 0.8892, 0.2382, 0.7885], ["O", 0.7786, 0.5168, 0.5704], ["Y", 0.7039, 0.8228, 0.7448], ["O", 0.773, 0.9389, 0.6489], ["O", 0.791, 0.737, 0.51], ["O", 0.1382, 0.1666, 0.6807], ["O", 0.019, 0.799, 0.9433], ["O", 0.7901, 0.9815, 0.5514], ["Y", 0.1115, 0.3207, 0.5701], ["Y", 0.7278, 0.1114, 0.8038], ["Y", 0.8617, 0.0833, 0.6028], ["Y", 0.2273, 0.4295, 0.7669], ["O", 0.7357, 0.2716, 0.5161], ["O", 0.1384, 0.6196, 0.4619], ["Sc", 0.4782, 0.6324, 0.7059], ["Y", 0.0099, 0.1826, 0.7337], ["O", 0.0499, 0.0395, 0.7909], ["Y", 0.4075, 0.3274, 0.5393], ["O", 0.2057, 0.8152, 0.8727], ["O", 0.3048, 0.7536, 0.4937], ["O", 0.7681, 0.0183, 0.8604], ["O", 0.5403, 0.6472, 0.5103], ["Sc", 0.6174, 0.8526, 0.6435], ["O", 0.4115, 0.3299, 0.8825], ["O", 0.5061, 0.9293, 0.5047], ["O", 0.3021, 0.0353, 0.9403], ["O", 0.6094, 0.9464, 0.7929], ["O", 0.5972, 0.6038, 0.9691], ["O", 0.755, 0.3797, 0.6423], ["O", 0.0463, 0.4745, 0.5243], ["Sc", 0.7104, 0.5989, 0.9095], ["O", 0.8097, 0.5022, 0.9508], ["O", 0.3526, 0.9608, 0.8137], ["O", 0.1059, 0.7077, 0.646], ["Sc", 0.9218, 0.3374, 0.6536], ["Y", 0.9244, 0.8049, 0.6569], ["O", 0.1151, 0.1284, 0.9819], ["Sc", 0.1846, 0.5262, 0.6664], ["O", 0.554, 0.1875, 0.8227], ["Sc", 0.7482, 0.3378, 0.5725], ["O", 0.5853, 0.9398, 0.7014], ["O", 0.9255, 0.8899, 0.4787], ["Sc", 0.1161, 0.0266, 0.6465], ["O", 0.441, 0.2971, 0.9696], ["Sc", 0.2394, 0.0788, 0.5344], ["Sc", 0.5631, 0.3715, 0.7553], ["O", 0.4118, 0.1328, 0.554], ["Sc", 0.9363, 0.4063, 0.9145], ["O", 0.1813, 0.2375, 0.7673], ["Sc", 0.8288, 0.679, 0.8303], ["O", 0.9735, 0.3779, 0.7137], ["Y", 0.6112, 0.0608, 0.5444], ["O", 0.2331, 0.259, 0.5136], ["O", 0.372, 0.4718, 0.4955], ["O", 0.2692, 0.4043, 0.6967], ["Y", 0.489, 0.6173, 0.8223], ["O", 0.4829, 0.7721, 0.8597], ["O", 0.0624, 0.4427, 0.6246], ["Y", 0.3064, 0.2167, 0.7038], ["O", 0.8929, 0.1616, 0.6712], ["Y", 0.1162, 0.6654, 0.8224], ["Y", 0.2178, 0.7849, 0.7051], ["Sc", 0.3789, 0.8726, 0.8965], ["O", 0.9261, 0.5654, 0.7936], ["O", 0.1001, 0.5859, 0.8876], ["Sc", 0.9038, 0.8446, 0.5456], ["O", 0.6539, 0.2426, 0.904], ["O", 0.141, 0.5937, 0.7284], ["O", 0.921, 0.2709, 0.588], ["O", 0.5203, 0.9773, 0.8947], ["Y", 0.7064, 0.5676, 0.6419], ["Sc", 0.1471, 0.1347, 0.9175], ["O", 0.4163, 0.1748, 0.6471], ["O", 0.401, 0.3357, 0.7737], ["Sc", 0.3807, 0.033, 0.6108]]}, "definitions": "The barrier for holes is the channel's valence edge less the insulator's, and that for electrons is the insulator's conduction edge less the channel's. By our own rule, the glass's valence edge passes over one filled level for every 20 anions, which in oxides usually puts it 0.2 to 0.7 eV under the highest, and with nitrogen can put it further. Its conduction edge passes over up to as many empty levels that are spread over fewer than ten atoms.", "run_times": ["r²SCAN and HSE06 on the channel's crystal in our DFT code (8 atoms): 46 s on 16 vCPUs (Intel Xeon).", "melt, quench and vibrations of the glass with PET-MAD, 6 runs (100 atoms): 1,968 to 2,043 s each on 4 vCPUs (AMD EPYC).", "r²SCAN relaxation of the glass in our DFT code, 6 runs (100 atoms): 74 to 296 s each on 16 vCPUs (AMD EPYC).", "levels of the glass in our DFT code, once with HSE06 and twice with dielectric-dependent PBE0, 6 runs (100 atoms): 212 to 437 s each on 16 vCPUs (AMD EPYC, Intel Xeon).", "melt and quench of the insulator on the channel with PET-MAD, 10 runs (230 atoms): 537 to 1,473 s each on 16 vCPUs (AMD EPYC, Intel Xeon).", "r²SCAN relaxation of the stack in our DFT code, 10 runs (230 atoms): 190 to 780 s each on 16 vCPUs (AMD EPYC, Intel Xeon)."]}